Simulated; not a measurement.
{"formula": "RbTmS2", "space_group": "R-3m", "property": "effective masses", "method": {"name": "r²SCAN+rVV10 without spin–orbit coupling or phonons, as the bare bands' conductivity masses, averaged over each edge's carriers at 300 K", "program": "Our DFT code and BoltzTraP2 26.3.1", "known_error": "We have no test with 4f electrons in the core, and in our tests against HSE06 with spin–orbit coupling, r²SCAN's mean masses were 8% off for the electrons of 12 semiconductors and 13% off for the holes of nine, which were mostly too light."}, "notes": ["A carrier's mass is the harmonic mean over directions.", "The distance to the next band is the least at one k-point, among the states within 0.1 eV of the edge.", "Real 4f levels, which are left out, can lie within the gap, and then take the place of a band edge.", "Spin–orbit coupling splits a degenerate valence top, and can make the holes' density-of-states mass lighter.", "Coordinates of k are in the reciprocal axes of the conventional cell.", "The remaining notes are on the crystal's structure and ground state.", "Tm is calculated as trivalent, with its 4f electrons held in the core, so their moment and levels are left out. Its PAW file is pslibrary's, regenerated with an added f projector that was set by agreement with VASP.", "The gap in r²SCAN+rVV10 is usually too narrow, but the 4f levels that are left out, above all Pr's and Tb's, can really lie inside a wide gap, and make the real one narrower still."], "values": {"electron_mass_mₑ": 0.52, "electron_masses_by_direction_mₑ": {"in the ab plane": 0.47, "along c": 0.64}, "electron_density_of_states_mass_mₑ": 1.3, "effective_density_of_conduction_states_at_300_K_per_cm3": 3.7e+19, "conduction_bottom_at": "zone-boundary point k = (0, 0.5, 1)", "distance_to_the_next_conduction_band_eV": 2.56, "hole_mass_mₑ": 0.85, "hole_masses_by_direction_mₑ": {"in the ab plane": 0.6, "along c": 4.6}, "hole_density_of_states_mass_mₑ": 1.7, "effective_density_of_valence_states_at_300_K_per_cm3": 5.8e+19, "valence_top_at": "Γ", "distance_to_the_next_valence_band_eV": 0.0}, "structure": {"cell": {"a": 3.978, "c": 22.794}, "sites": [["Rb", "3a", 0, 0, 0], ["Tm", "3b", 0, 0, 0.5], ["S", "6c", 0, 0, 0.2304]], "relaxed_in": "r²SCAN+rVV10", "starting_structure": "a measured one from the Crystallography Open Database"}, "ground_state": {"method": "r²SCAN+rVV10", "program": "our DFT code", "energy_above_hull_meV_per_atom": 0, "magnetic_order_without_4f_moments": "none"}, "notes_on_the_results": {"notes": ["Two bands meet at the valence top."]}, "run_times": {"this_property": ["Our DFT code, r²SCAN+rVV10 single point with band energies, 6 runs (4 atoms, 100 k-points): from 6 s (bands at 66 k-points) to 12 s (bands at 320 k-points) on 4 vCPUs (AMD EPYC), summing to 59 s.", "BoltzTraP2, band interpolation and Boltzmann transport (4 atoms, 4 bands, 752 irreducible k-points): 48 s on 4 vCPUs (AMD EPYC).", "Together these used 7.1 vCPU-minutes."]}}